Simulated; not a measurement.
{"formula": "CaO", "space_group": "Fm-3m", "property": "the elastic constants, and the bulk, shear and Young's moduli", "method": {"name": "small strains, starting from the crystal as relaxed in r²SCAN+D3", "program": "our DFT code", "run_in": "r²SCAN+D3", "as_run": ["Our DFT code strained the relaxed crystal, in r²SCAN+D3."], "in_general": "The cell is strained slightly along each independent direction, its atoms are relaxed, and the elastic constants are read from the stresses, in the ground state's own method and magnetic order. The moduli are Hill's means for a dense polycrystal at 0 K. They say how a perfect crystal gives at first, and nothing of when it yields or breaks. Our DFT code, VASP or ABINIT gives the forces and stresses, and our own scripts fit the constants to them. Outside our DFT code they also relax the atoms, and they correct VASP's stress for its cutoff."}, "notes": ["Our DFT code strained the relaxed crystal, in r²SCAN+D3."], "structure": {"cell": {"a": 4.774}, "sites": [["Ca", "4a", 0, 0, 0], ["O", "4b", 0.5, 0.5, 0.5]], "relaxed_in": "r²SCAN+D3", "starting_structure": "a measured one from the Crystallography Open Database"}, "values": {"bulk_modulus_in_GPa": 121, "shear_modulus_in_GPa": 85, "Young's_modulus_in_GPa": 206}, "notes_on_the_results": {"notes": ["Elastic constants in GPa (atoms relaxed under strains of about 1%): C₁₁ = 244, C₁₂ = 59.0, C₄₄ = 79.6.", "A polycrystal, by Hill's mean: bulk modulus 121 GPa, shear modulus 84.6 GPa, Young's modulus 206 GPa, Poisson's ratio 0.22."]}, "run_times": {"this_calculation": ["Our DFT code, r²SCAN+D3 relaxation in a fixed cell for the elastic constants, 2 runs (2 atoms, 9×9×9 k-mesh, 1 step): 2 to 3 s each on 4 vCPUs (Intel Xeon)."]}}